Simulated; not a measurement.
{"formula": "CrN2", "space_group": "P-6m2", "property": "infrared spectrum", "method": {"name": "r²SCAN, from the harmonic vibrations at Γ and the Born charges", "program": "dft", "known_error": "In our tests of r²SCAN on 200 measured infrared and Raman lines of 41 crystals, half of the frequencies were within 1.6% and nine in ten within 7%, soft ones worst, but no intensity was compared with a measurement."}, "notes": ["Only a few kinds of bond are examined in naming a mode's motion, so it may also stretch others.", "The lines are at their harmonic, transverse frequencies. Stability away from Γ wasn't calculated. Intensities are areas, averaged over directions and for a mole of the formula as it's written. A relative one has the largest as 100, and is null where symmetry forbids the line. Brackets give the direction of the field that is absorbed. Only the main shares of the kinetic energy are given."], "caution": "The crystal's structure or ground state is in some doubt; see the notes after the results.", "values": {"infrared_active_lines": 2, "strongest_line_cm-1": 634, "its_intensity_km_per_mol": 150, "total_intensity_km_per_mol": 214, "highest_polar_longitudinal_frequency_cm-1": 828, "lines": [{"frequency_cm-1": 634, "symmetry": "E′ (⊥ c)", "relative_intensity": 100, "raman_active": true, "kinetic_energy": "N 65%, Cr 35%", "motion": "shifts N₂ groups"}, {"frequency_cm-1": 638, "symmetry": "E″", "relative_intensity": null, "raman_active": true, "kinetic_energy": "N 100%", "motion": "turns N₂ groups"}, {"frequency_cm-1": 824, "symmetry": "A2″ (∥ c)", "relative_intensity": 43, "raman_active": false, "kinetic_energy": "N 65%, Cr 35%", "motion": "shifts N₂ groups"}, {"frequency_cm-1": 1157, "symmetry": "A1′", "relative_intensity": null, "raman_active": true, "kinetic_energy": "N 100%", "motion": "stretches N–N"}]}, "structure": {"cell": {"a": 2.707, "c": 3.678}, "sites": [["Cr", "1a", 0, 0, 0], ["N", "2h", "1/3", "2/3", 0.3169]], "relaxed_in": "r²SCAN", "starting_structure": "a calculated one from the Alexandria database"}, "ground_state": {"method": "r²SCAN", "program": "dft", "energy_above_hull_meV_per_atom": 254, "magnetic_order": "none"}, "notes_on_the_results": {"notes": ["By symmetry, the optical modes are A1′ + E″, seen in Raman spectra alone; A2″, seen in infrared spectra alone; and E′, seen in both Raman and infrared spectra.", "The Born charges, as means over directions and each element's atoms, are −1.15 for Cr and 0.58 for N.", "The remaining notes are on the crystal's structure and ground state.", "Another structure of this formula, one built by analogy in space group P6_3/mmc, lies 18 meV per atom below the crystal.", "At its size, the gap in r²SCAN is typically 20 to 40% too narrow, by our tests, and can be under half the real one."]}, "run_times": {"this_property": ["r²SCAN DFPT Γ-point phonons, permittivity and Born charges with their ground state (3 atoms, 1,296 k-points, further k-points of its own for the field's response): 13 s on 4 vCPUs (AMD EPYC)."]}}